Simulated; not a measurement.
{"formula": "Pt7Cu", "space_group": "Fm-3m", "property": "dilute substitutional solute", "of": {"solute": "Au"}, "method": {"name": "r²SCAN supercell, relaxed in a fixed cell and corrected for its strain", "program": "dft", "known_error": "In pure non-magnetic metals, plain r²SCAN missed 22 measured heats of solution by 0.13 eV on average and up to 0.5, 32 changes of volume by 0.6 Å³ and up to 3.8, with transition metals' the worst, and 18 bindings with a vacancy by 0.07 eV and up to 0.2, and all three heats at saturation were 0.3 to 0.7 eV too high; no compound was checked."}, "notes": ["One atom of Au took the place of one of Cu or Pt in a supercell of 48 atoms that repeats every 9.6 Å, and the atoms were relaxed in the fixed cell. Each of three unlike sites was calculated.", "An element's sites are numbered in the order in which the structure lists them.", "The values leave out spin–orbit coupling."], "structure": {"cell": {"a": 7.806}, "sites": [["Pt", "4a", 0, 0, 0], ["Pt", "24d", 0, 0.25, 0.25], ["Cu", "4b", 0.5, 0.5, 0.5]], "relaxed_in": "r²SCAN", "starting_structure": "a measured one from the Crystallography Open Database"}, "values": {"replaces": "Cu", "heat_of_solution_from_its_element_eV": 0.21, "chemical_potential_of_the_replaced_atom_for_that_heat_from_its_element_eV": -0.66, "heat_of_solution_at_saturation_eV": 0.21, "change_of_volume_Å3_per_solute_atom": 5.3}, "ground_state": {"method": "r²SCAN", "program": "dft", "energy_above_hull_meV_per_atom": 0, "magnetic_order": "none"}, "notes_on_the_results": {"notes": ["Its heat of solution on Cu is 0.21 eV, counted from fcc Au (space group Fm-3m). That is for the growth of the host that favours the solute most, with a chemical potential, counted from the element at 0 K, of −0.66 eV for Cu, in equilibrium with elemental Pt. The heat would be 0.34 eV on Pt2 and 0.52 eV on Pt1, in the growth that favours each. So those differences needn't be site preferences. The Au prefers the site of Cu to that of Pt2 by 0.15 eV where the host is grown poorest in Cu, and the site of Pt2 to that of Cu by 0.04 eV where it is poorest in Pt. None of the compounds of Au that were calculated would form first in that growth, so the heat at saturation is the same. The higher the heat at saturation, the less dissolves.", "With the Au on Cu, relaxing moves the nearest atoms: 12 Pt by 0.05 Å outwards. The Au stays on the site, and as nearest neighbours has 12 Pt at 2.81 Å. By the cell's stress and the host's bulk modulus, each atom of Au would swell the crystal by 5.3 Å³, or 36% of a mean atom's volume. For the fixed cell's strain, 0.02 eV has been taken off its energy there. This state has no moments, and no run started with one on the solute.", "On Pt2 the Au would change the volume by +2.1 Å³, and has 10 Pt at 2.78 Å and 2 Cu at 2.77 Å. On Pt1 it would change the volume by +2.2 Å³, and has 12 Pt at 2.78 Å.", "No site between the atoms was calculated. Each cell was relaxed again after the Au had been pushed 0.3 Å off its place, so that no symmetry could hold it. That gained no more than 0.02 eV. A lower form may still have been missed. Zero-point motion and the entropy of vibrations are left out."]}, "run_times": {"this_property": ["Choice of a supercell: 3 s on 16 vCPUs (AMD EPYC).", "r²SCAN single point (8 atoms, 1,296 k-points): 54 s on 4 vCPUs (AMD EPYC).", "r²SCAN single point, 2 runs (8 atoms, 1,296 k-points): 42 s each on 4 vCPUs (AMD EPYC).", "r²SCAN single point, 6 runs (48 atoms): from 51 s (3×3×3 k-mesh, spin-polarised) to 2.2 min (6×6×6 k-mesh) on 16 vCPUs (AMD EPYC), summing to 8.2 min.", "r²SCAN relaxation in a fixed cell, 9 runs (48 atoms, 3×3×3 k-mesh): from 27 s (3 steps) to 85 s (5 steps) on 16 vCPUs (AMD EPYC), summing to 7.1 min.", "Together these used 4.3 vCPU-hours.", "Its runs, timed or not, include those on the perfect crystal, but not any shared ones behind its elements' energies and its competing phases."]}}